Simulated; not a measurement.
{"formula": "Sr2Ag3Zn4In", "space_group": "P-4m2", "property": "Bader charges", "method": {"name": "r²SCAN, with Bader's analysis of the density", "program": "our DFT code", "known_error": "In our tests on over 100 crystals, our DFT code's and VASP's mean charges of an element differed by 0.01 e in the median, and by about 0.3 e at most, in perchlorates, where our DFT code's match a calculation with all the electrons."}, "notes": ["Sites are numbered by element in the order of the structure's list, and are given only where an element's atoms differ by 0.05 e or more.", "A Bader charge is not an oxidation state: in a salt it's usually smaller, and in an alloy it also counts how the atoms share the space.", "Our own script averages the atoms' charges, and gives any maximum of the density on a bond between two like atoms of a non-metal or metalloid to those atoms.", "Electrons between the atoms, as in an electride, count as an atom's unless the density has a maximum there."], "values": {"mean_charges_e": {"Sr": 1.41, "Ag": -0.7, "Zn": -0.13, "In": -0.19}, "charges_of_unlike_sites_e": {"Ag1": -0.54, "Ag2": -0.78, "Zn1": 0.0, "Zn2": -0.01, "Zn3": -0.26}, "mean_basin_volumes_Å3": {"Sr": 20.1, "Ag": 25.7, "Zn": 19.7, "In": 25.8}}, "structure": {"cell": {"a": 4.46, "c": 11.15}, "sites": [["Sr", "2g", 0, 0.5, 0.2548], ["Ag", "1a", 0, 0, 0], ["Ag", "2g", 0, 0.5, 0.6264], ["Zn", "1c", 0.5, 0.5, 0.5], ["Zn", "1d", 0, 0, 0.5], ["Zn", "2g", 0, 0.5, 0.86], ["In", "1b", 0.5, 0.5, 0]], "relaxed_in": "r²SCAN", "starting_structure": "a calculated one from the Alexandria database"}, "ground_state": {"method": "r²SCAN", "program": "our DFT code", "energy_above_hull_meV_per_atom": 54, "magnetic_order": "none"}, "run_times": {"this_property": ["Our DFT code, r²SCAN single point with Bader charges (10 atoms, 384 k-points): 57 s on 4 vCPUs (Intel Xeon)."]}}